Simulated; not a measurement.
{"formula": "Ti4MnBi2", "space_group": "I4/mcm", "property": "electric field gradients and quadrupole couplings", "method": {"name": "r²SCAN", "program": "dft", "known_error": "In our tests on 74 crystals, none a known magnet or with a U, 83 quadrupole couplings lay typically 10% from the measured ones, but small ones can be far off, and in four salts with nearly degenerate d orbitals Fe's Mössbauer splittings were mostly 1.6 to 3 times too large."}, "notes": ["The gradients are for atoms at rest. Vzz is the tensor's principal value of largest size. A coupling is the size of eQVzz/h, for the isotope's tabulated quadrupole moment Q (Stone, IAEA, INDC(NDS)-0833, 2021, and for Bi arXiv:2503.19488). The gradients are calculated with harder PAW data than usual, which can change the gradients at elements other than Bi by about a tenth.", "Spin–orbit coupling is left out, which can move the gradients at and beside Bi. In our tests it moved some heavy elements' by next to nothing, and Bi's in Bi₂Se₃ by over half.", "The gradients are those of the magnetic state, whose order, uneven filling of the orbitals or slight distortion can give a site a gradient or an asymmetry that the structure's symmetry forbids. Where it makes a site's atoms differ, the largest is given. An NQR line leaves out the hyperfine field of that order, which would split it.", "The remaining notes are on the crystal's structure and ground state.", "r²SCAN can give a metal moments that are too large, or that the real one lacks, and can choose the wrong order."], "caution": "Some of these results are doubtful; see the notes after them.", "values": {"sites": {"Ti": {"Vzz_1e21_V_per_m2": 2.05, "asymmetry": 0.09, "isotope": "49Ti", "quadrupole_coupling_size_MHz": 12.3, "highest_NQR_line_MHz": 2.63}, "Mn": {"Vzz_1e21_V_per_m2": -1.33, "asymmetry": 0.0, "isotope": "55Mn", "quadrupole_coupling_size_MHz": 10.6, "highest_NQR_line_MHz": 3.19}, "Bi": {"Vzz_1e21_V_per_m2": 19.3, "asymmetry": 0.39, "Vzz_axis": "along c", "isotope": "209Bi", "quadrupole_coupling_size_MHz": 197, "highest_NQR_line_MHz": 32.5}}}, "structure": {"cell": {"a": 10.556, "c": 5.031}, "sites": [["Ti", "16k", 0.0821, 0.1966, 0], ["Mn", "4a", 0, 0, 0.25], ["Bi", "8h", 0.1409, 0.6409, 0]], "relaxed_in": "r²SCAN", "starting_structure": "a calculated one from the Materials Project"}, "ground_state": {"method": "r²SCAN", "program": "dft", "energy_above_hull_meV_per_atom": 0, "magnetic_order": "ferrimagnetic"}, "notes_on_the_results": {"notes": ["By Löwdin's projections, Bi's p orbital along the axis of Vzz holds 1.28 electrons, and the two across it 1.30 each on average. These counts move charge from anions to cations, so they compare only between sites with like neighbours, and to about 0.03 electron. In our tests an imbalance of under 0.2 electron followed the gradient poorly.", "At Ti and Mn, a coarser mesh of k-points may change the gradient by up to a quarter, or by 0.04 × 10²¹ V/m² where it is small."]}, "run_times": {"this_property": ["r²SCAN single point with electric field gradients, 2 runs (14 atoms, spin-polarised, 800 eV cutoff): 79 s (320 k-points) and 2.1 min (648 k-points) on 16 vCPUs (AMD EPYC).", "r²SCAN single point (14 atoms, 320 k-points, spin-polarised): 45 s on 16 vCPUs (AMD EPYC).", "Together these used 67 vCPU-minutes."]}}